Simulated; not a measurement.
{"formula": "NaBa3TaO6", "space_group": "R-3c", "property": "point defect", "of": {"defect": "Ba vacancy"}, "method": {"name": "r²SCAN supercell at one k-point, searched from several starting structures in PBEsol, corrected for its size, and set against HSE06's band edges", "program": "VASP 6.6.1, with our DFT code for the band edges and the permittivity, and pydefect 0.10.1 for the correction", "known_error": "This sort of defect wasn't checked systematically, but donors' levels deeper than 0.1 eV were 0.4 eV from measured ones on average, and anion vacancies' 0.6 eV, and localised holes were up to 0.8 eV too deep; formation energies were 0.5 eV off for Schottky and Frenkel pairs, nearly all in halides, and a like calculation of neutral oxygen vacancies was 0.8 eV off."}, "notes": ["Charges from +2 to −2 were calculated, in a supercell of 66 atoms whose images lie 10.3 Å apart. There, at one mean-value k-point, away from Γ, VASP relaxed 33 defect structures with PBEsol, and then, with r²SCAN, the best at each charge that the defect held. A relaxation stops, often at its first step in the second functional, once it is predicted to gain under 4 meV more in the first or 8 meV in the second, and that gain is counted. One that runs out of steps may have up to 50 meV left. The size correction (after Kumagai and Oba) uses a static permittivity of 15 to 22 by axis.", "At a charge of 0 or above, the vacancy's holes can bond the anions around it in many ways. So further starting structures brought those anions together, or moved one towards the empty site. The most promising new structures, if any, were also relaxed in r²SCAN, and count where it finds them clearly lower. A still lower one isn't ruled out.", "Its structure at a charge of 0 isn't described here, and may differ by bonds that are broken or made. Only the nearest neighbours are listed, so longer bonds may be left out. In such a compound of Ta, HSE06's gap may be too wide as well as too narrow, and the levels' depths err with it. The edges' error also passes into the formation energies of charged states, and of those with a shallow or localised carrier.", "The remaining notes are on the crystal's structure and ground state.", "In a wide-gap oxide of Ti, V, Nb, Ta, Mo or W, the gap in r²SCAN is typically 0 to 15% below the measured edge of absorption, by our tests."], "caution": "Some of these results are doubtful; see the notes after them.", "values": {"host_band_gap_eV": 4.92, "stable_charges": null, "transition_levels": [{"charges": "+1/0", "above_valence_band_eV": null, "below_conduction_band_eV": null}, {"charges": "0/-1", "above_valence_band_eV": null, "below_conduction_band_eV": null}, {"charges": "-1/-2", "above_valence_band_eV": 1.3, "below_conduction_band_eV": 3.62, "kind": "hole localised at the defect"}], "formation_energy_with_fermi_level_at_valence_band_top_eV": {"+2": 2.68, "+1": 2.68, "0": null, "-1": 4.25, "-2": 5.55}, "formation_energy_with_fermi_level_in_mid_gap_eV": 0.63, "growth_for_these_energies": {"favours_the_defect": "most", "chemical_potentials_from_elements_at_0_K_eV": {"Ba": -4.8}, "in_equilibrium_with": ["O₂ gas at 1000 K and 1 bar", "solid Na₃TaO₄ (structure by analogy)", "solid NaBa₄Ta₃O₁₂ (structure by analogy)"]}, "opposite_growth": {"chemical_potentials_from_elements_at_0_K_eV": {"Ba": -0.12}, "in_equilibrium_with": ["elemental Ta", "solid BaO from the Materials Project", "solid NaBa₂O from the Materials Project"], "adds_to_formation_energy_eV": 4.69}, "unpaired_electrons": {"+1": 1, "0": 0, "-1": 1, "-2": 0}, "capture_of_a_carrier": {"charge_before": -1, "captures": "electron", "zero_phonon_line_eV": 3.62, "relaxation_energy_eV": 1.22, "mean_phonon_energy_meV": 49, "huang_rhys_factor": 25.0, "classical_barrier_to_nonradiative_capture_eV": 1.18, "emission_peak_if_radiative_eV": 2.4, "emission_width_at_300_K_eV": 0.67}}, "structure": {"cell": {"a": 10.296, "c": 11.936}, "sites": [["Na", "6a", 0, 0, 0.25], ["Ba", "18e", 0.3513, 0, 0.25], ["Ta", "6b", 0, 0, 0], ["O", "36f", 0.0202, 0.1683, 0.4021]], "relaxed_in": "r²SCAN", "starting_structure": "a calculated one from the Materials Project"}, "ground_state": {"method": "r²SCAN", "program": "our DFT code", "energy_above_hull_meV_per_atom": 0, "magnetic_order": "none"}, "notes_on_the_results": {"notes": ["Aligned by the mean electrostatic potential, HSE06's valence-band top lies 0.72 eV below r²SCAN's, and its conduction-band bottom 0.35 eV above r²SCAN's, whose gap is 3.85 eV with the supercell's settings. These values leave out spin–orbit coupling, which hardly changes the ground state's gap. Unless it is said below, a deep level stays put while those edges move, so its depth changes by that edge's shift.", "The charges' crossing (+1/−2) lies 0.96 eV above the valence-band top. At the level (−1/−2) the hole is localised on a pair of O that were 2.79 Å apart. Its energy is taken from the orbital that it empties, in the distorted cell with that orbital filled, since r²SCAN would spread it out, and moves with the valence-band top from r²SCAN to HSE06.", "At a charge of −2, its 8 nearest O (at first 2.70 to 3.00 Å away) move about 0.15 Å outwards. At a charge of +1, with one unpaired electron and 85% of the atoms' spin on two O, one O atom nearby moves 2.2 Å, and then has 1 O at 1.37 Å. At a charge of −1 the defect has the localised hole. It is shared by two O, which close from 2.79 to 2.43 Å and hold 50% and 39% of its orbital.", "At a charge of +2 it or the atoms near it can rearrange, but the best such structure that was found misses being stable by 0.00 eV where it comes nearest: one O atom nearby moves 2.2 Å, and then has 1 O at 1.51 Å, and 4 atoms have between them formed 2 O–O bonds of 1.51 Å.", "At a charge of −1 the defect can capture an electron from the conduction-band bottom, which frees 3.62 eV. The atoms then move, by 3.3 amu^½ Å in mass-weighted distance, and give 1.22 eV to phonons, so the emission peaks at 2.40 eV. Of that relaxation, 0.34 eV is the correction for the cell's size, mostly for the ions' polarisation beyond it. The motion and its forces are only those within the cell. By the forces that set off that motion, the phonons' mean energy is 49 meV, and so the Huang–Rhys factor is 25. That makes the band 0.58 eV wide at half its height in the cold, and 0.67 eV at 300 K. The two states' parabolas cross 1.2 eV up, which is the classical barrier to capture without light. Any error in HSE06's gap passes into these energies. Stiff modes rule the phonons' mean energy, so the Huang–Rhys factor is a lower bound. In our tests in GaN, this method's emission peaks were 0.15 to 0.9 eV too low.", "The closed shell at a charge of 0 came out unstable beside a stable open one, from whose structure it wasn't started. So a lower form or spin of it may have been missed, and its energy and levels aren't settled. By this method a hole also traps itself in the perfect crystal, by 0.68 eV, so no more than the rest of its depth binds it to the defect.", "These numbers aren't settled, and are only for information. The charges that came out stable are +1, −1 and −2. With the Fermi level at the valence-band top, the formation energy came out at 3.82 eV at a charge of 0. Counted from the valence-band top, the runs put the level (+1/−1) at 0.79 eV.", "O₂ is taken as no richer than at 1000 K and 1 bar, and all else is at 0 K. With the Fermi level less than 2.15 eV below the conduction-band bottom its energy is below zero, so it would form until it had pushed the Fermi level back."]}, "run_times": {"this_property": ["Our DFT code, r²SCAN single point (22 atoms, 32 k-points): 14 s on 4 vCPUs (Intel Xeon).", "Our DFT code, HSE06 single point with band energies (22 atoms, 3×3×3 k-mesh, bands at 1 k-point): 92 s on 16 vCPUs (Intel Xeon).", "Our DFT code, r²SCAN single point with band energies (22 atoms, 54 k-points, bands at 4 k-points): 16 s on 4 vCPUs (Intel Xeon).", "Our DFT code, r²SCAN DFPT Γ-point phonons, permittivity and Born charges with their ground state (22 atoms, 32 k-points, further k-points of its own for the field's response): 48 s on 16 vCPUs (AMD EPYC).", "pydefect, finite-size charge corrections, 33 runs: 1 to 7 s each on 4 vCPUs, summing to 85 s.", "Its runs, timed or not, include those on the perfect crystal, and any on an element, but not those behind its hull of competing phases."]}}